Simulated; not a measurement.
{"formula": "Sc2IrSi", "space_group": "P2_1/m", "property": "plasma frequency and Fermi velocity", "method": {"name": "r²SCAN", "program": "The DFT code and BoltzTraP2 26.3.1", "known_error": "In our tests on 28 metals, its plasma frequencies missed the measured ones by 13% in the median and were mostly too high, most of all in the magnets Fe and FeSn, at 1.7 and 2.6 times the measured."}, "notes": ["BoltzTraP2 interpolated the bands from 410 irreducible k-points. The sums over the Fermi surface are at 300 K, without spin–orbit coupling. The plasma frequency is Drude's, unscreened. All electrons are taken to have one mean free path λ, which isn't calculated. Correlations that make electrons heavier are left out."], "values": {"plasma_frequency_eV": 3.23, "rms_fermi_velocity_1e5_m_per_s": 3.99, "resistivity_times_mean_free_path_1e-16_ohm_m2": 20.0, "lowest_plasma_frequency_eV": 2.01, "highest_plasma_frequency_eV": 4.28, "resistivity_times_mean_free_path_along_best_axis_1e-16_ohm_m2": 12.4, "resistivity_times_mean_free_path_along_worst_axis_1e-16_ohm_m2": 44.8}, "structure": {"cell": {"a": 5.517, "b": 4.339, "c": 6.552, "beta": 114.25}, "sites": [["Sc", "2e", 0.1476, 0.25, 0.3991], ["Sc", "2e", 0.2449, 0.25, 0.913], ["Ir", "2e", 0.6284, 0.25, 0.329], ["Si", "2e", 0.6566, 0.25, 0.758]], "relaxed_in": "r²SCAN", "starting_structure": "a calculated one from the Alexandria database"}, "ground_state": {"method": "r²SCAN", "program": "dft", "energy_above_hull_meV_per_atom": 102, "magnetic_order": "none"}, "notes_on_the_results": {"notes": ["The plasma frequency is 4.28 eV at 2° from c, 2.99 along b and 2.01 at 2° from the normal to the bc plane, with a root mean square of 3.23. On their own k-mesh, these sums have 0.45 states per eV and atom at the Fermi level.", "The resistivity times λ is 12.4 × 10⁻¹⁶ Ω m² along c, 21.2 along b and 44.8 normal to the bc plane, with a harmonic mean of 20.0."]}, "run_times": {"this_property": ["r²SCAN single point with band energies, 3 runs (8 atoms, 336 k-points): from 9 s (bands at 145 k-points) to 13 s (bands at 410 k-points) on 16 vCPUs (Intel Xeon), summing to 32 s.", "BoltzTraP2, band interpolation and Boltzmann transport, 2 runs (8 atoms, 4 bands): 2 s (145 irreducible k-points) and 3 s (410 irreducible k-points) on 4 vCPUs (AMD EPYC).", "Together these used 8.9 vCPU-minutes."]}}